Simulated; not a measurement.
{"film": "amorphous In–Zn oxide (In:Zn = 1:1)", "defect": "an oxygen vacancy", "method": "Plane-wave PAW DFT in VASP 6.6.1, with the potentials In_d, Ga_d_GW, Zn, O and H, at 450 eV, in a periodic amorphous cell of about 72 metal atoms, made self-consistent at the one k-point (¼, ¼, ¼). Each run begins with a rough one in PBEsol, which in a charged cell gives a BRMIX warning, as it starts from neutral atoms. Every run is a single point at a structure that r²SCAN relaxed in our DFT code, in a cell that a learned potential had quenched. A defect's structure is a minimum from a search about one site. It needn't be the lowest there, nor its charge the stable one. The cell has one defect for about 100 O, and a uniform background cancels any charge. Its O are matched to the perfect film's by the least movement, which also names any vacant site, and a distance from the defect is from the nearest of that site and its H. r²SCAN and LAK are meta-GGAs, and HSE06 is a screened hybrid. A quadrupole coupling, as NMR sees it, is C_Q = eQV_zz/h, where V_zz is the largest principal value in size of the electric field gradient at the nucleus, with the atoms at rest and no spin. η is that tensor's asymmetry, from 0 to 1, and near 1 the sign of C_Q means little. Q is 2.85783 for ²H, −25.58 for ¹⁷O, 772 for ¹¹⁵In, 107 for ⁷¹Ga and 122 for ⁶⁷Zn, in mb (Pyykkö, Mol. Phys. 116, 1328, 2018), the last good to 8%. The cores are frozen, so their polarisation is left out. The atoms described are any H, any hydroxyl's O, the nearest metal to any H on metal and, where electrons are trapped, the nearby metal or pair of metals whose spheres gain most s electrons in r²SCAN. Beside an H, those must also match the metals that hold the electrons in our DFT code. If that leaves no O or no metal, the most changed one is added, which is that within 4 Å whose 1s level the defect moves most, up or down. In, Ga and Zn count as bonded to O within 2.65, 2.35 and 2.5 Å, and to H within 2.45, 2.2 and 2.25, and H to O within 1.3. Sites with no such form, which can be most of them, give no value. Two sites that lead to one form count once, and a quantity is over those that have it in all its methods.", "film's_making": "The film is modelled by 7 cubic, periodic and stoichiometric cells of 162 atoms, with no surface and no hydrogen of their own. A learned potential cooled each from a melt, at 10 K/ps from 1,900 to 700 K, at no pressure. 5 more of this film's cells were dropped for beginning to crystallise. r²SCAN relaxed the cells to zero pressure, though a cube keeps a shear stress of about 1 GPa, and aged them: it put a vacancy (neutral, and +2) or a proton at each O, or a hydride beside each metal atom, relaxed, undid that and relaxed again, and kept any form that was over 0.04 eV lower with no O–O or metal–metal bond. A wider search can still find lower ones. A sputtered or ALD film isn't made so, and its structure may differ.", "known_errors": "Against PySCF's r²SCAN with all electrons in 11 small molecules, the gradients at In, Ga and Zn were on average 10 to 12% too small with the usual potentials, and 2 to 4% with semicore ones, which free the next s and p shells. With either they were about 4% too small at O, and 3% too large at H. In four cells of amorphous InGaZnO₄, semicore potentials raised In's by 10%, Ga's by 9% and Zn's by 4%. No value here is corrected for that. In five defects' cells with the usual potentials, a cutoff of 600 eV or four k-points moved an element's in r²SCAN by under 1% on average. No larger cell was tried, and no second code has repeated a film.", "lab_check": "Against seven measured couplings of Zn, Ga and O in crystalline oxides and hydroxides, r²SCAN's median miss was 20%, which misses our bar of 15%, LAK's 20% and HSE06's 18%. r²SCAN's were 20 to 26% too small at three Ga, 43% at the one Zn, and up to 17% too large at three O. With semicore potentials, which we tried afterwards, its median miss was 18%. We found none at In or H, or in a film.", "summary_of": "Quadrupole couplings", "density_g/cm³": 6.32, "cells": 7, "the size of ¹¹⁵In's C_Q at a metal with a share of the trapped electrons at charge 0, in MHz": {"values": 26, "how_many_of_those_are_of_a_form_that": {"is shallow in r²SCAN, and may ionise in a larger cell": 5, "leaves a lasting rearrangement of the film": 1, "relaxes to another structure in HSE06": 1}, "mean": {"r²SCAN": 227, "LAK": 237, "HSE06": 243}, "standard_deviation": {"r²SCAN": 83, "LAK": 83, "HSE06": 88}, "least": {"r²SCAN": 83, "LAK": 91, "HSE06": 94}, "mean_by_the_atom's_neighbours,_or_for_a_hydroxyl's_H_by_its_O's": {"3 O (10 values)": {"r²SCAN": 256, "LAK": 266, "HSE06": 273}, "4 O (10 values)": {"r²SCAN": 229, "LAK": 240, "HSE06": 246}, "5 O (6 values)": {"r²SCAN": 175, "LAK": 183, "HSE06": 189}}}, "the size of ¹¹⁵In's C_Q at the most changed metal within 4 Å at charge +2, in MHz": {"values": 15, "how_many_of_those_are_of_a_form_that": {"leaves a lasting rearrangement of the film": 5, "lies over another that a wider search found at its site": 5, "relaxes to another structure in HSE06": 3}, "mean": {"r²SCAN": 271, "LAK": 268, "HSE06": 288}, "standard_deviation": {"r²SCAN": 71, "LAK": 71, "HSE06": 77}, "least": {"r²SCAN": 173, "LAK": 170, "HSE06": 183}, "most": {"r²SCAN": 397, "LAK": 393, "HSE06": 421}, "mean_by_the_atom's_neighbours,_or_for_a_hydroxyl's_H_by_its_O's": {"4 O (5 values)": {"r²SCAN": 295, "LAK": 292, "HSE06": 316}, "5 O (8 values)": {"r²SCAN": 254, "LAK": 251, "HSE06": 269}}}, "the size of ¹⁷O's C_Q at the most changed O within 4 Å at charge +2, in MHz": {"values": 32, "how_many_of_those_are_of_a_form_that": {"leaves a lasting rearrangement of the film": 11, "lies over another that a wider search found at its site": 6, "relaxes to another structure in HSE06": 3}, "mean": {"r²SCAN": 3.15, "LAK": 2.97, "HSE06": 3.32}, "standard_deviation": {"r²SCAN": 1.34, "LAK": 1.23, "HSE06": 1.4}, "least": {"r²SCAN": 1.43, "LAK": 1.36, "HSE06": 1.48}, "most": {"r²SCAN": 6.99, "LAK": 6.51, "HSE06": 7.28}, "mean_by_the_atom's_neighbours,_or_for_a_hydroxyl's_H_by_its_O's": {"In2Zn2 (9 values)": {"r²SCAN": 2.64, "LAK": 2.51, "HSE06": 2.79}, "In3 (4 values)": {"r²SCAN": 5.44, "LAK": 5.07, "HSE06": 5.69}, "In3Zn (8 values)": {"r²SCAN": 2.41, "LAK": 2.29, "HSE06": 2.55}, "InZn3 (6 values)": {"r²SCAN": 2.78, "LAK": 2.64, "HSE06": 2.94}}}, "the size of ¹⁷O's C_Q at the most changed O within 4 Å at charge 0, in MHz": {"values": 25, "how_many_of_those_are_of_a_form_that": {"is shallow in r²SCAN, and may ionise in a larger cell": 6, "leaves a lasting rearrangement of the film": 2, "relaxes to another structure in HSE06": 1}, "mean": {"r²SCAN": 2.51, "LAK": 2.35, "HSE06": 2.63}, "standard_deviation": {"r²SCAN": 0.84, "LAK": 0.78, "HSE06": 0.88}, "mean_by_the_atom's_neighbours,_or_for_a_hydroxyl's_H_by_its_O's": {"In2Zn2 (10 values)": {"r²SCAN": 2.62, "LAK": 2.46, "HSE06": 2.73}, "In3Zn (3 values)": {"r²SCAN": 1.69, "LAK": 1.57, "HSE06": 1.84}, "InZn3 (7 values)": {"r²SCAN": 2.08, "LAK": 1.99, "HSE06": 2.17}}}, "the size of ⁶⁷Zn's C_Q at a metal with a share of the trapped electrons at charge 0, in MHz": {"values": 8, "how_many_of_those_are_of_a_form_that": {"is shallow in r²SCAN, and may ionise in a larger cell": 2, "leaves a lasting rearrangement of the film": 2}, "mean": {"r²SCAN": 20.4, "LAK": 21.0, "HSE06": 21.1}, "standard_deviation": {"r²SCAN": 11.2, "LAK": 11.6, "HSE06": 11.8}, "least": {"LAK": 4.2, "HSE06": 4.1}}, "the size of ⁶⁷Zn's C_Q at the most changed metal within 4 Å at charge +2, in MHz": {"values": 17, "how_many_of_those_are_of_a_form_that": {"leaves a lasting rearrangement of the film": 6, "lies over another that a wider search found at its site": 1}, "mean": {"r²SCAN": 39.3, "LAK": 40.0, "HSE06": 40.0}, "standard_deviation": {"r²SCAN": 15.7, "LAK": 15.9, "HSE06": 15.9}, "least": {"r²SCAN": 10.1, "LAK": 10.3, "HSE06": 10.5}, "most": {"r²SCAN": 55.2, "LAK": 56.0, "HSE06": 56.1}, "mean_by_the_atom's_neighbours,_or_for_a_hydroxyl's_H_by_its_O's": {"3 O (7 values)": {"r²SCAN": 53.4, "LAK": 54.2, "HSE06": 54.3}, "4 O (10 values)": {"r²SCAN": 29.5, "LAK": 30.0, "HSE06": 30.1}}}}